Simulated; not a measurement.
{"material": "amorphous Ti₅₇Si₂₉Ta₁₄ oxide", "nominal_atomic_percent": {"O": 67.43, "Si": 9.45, "Ta": 4.56, "Ti": 18.57}, "how_its_cells_were_made": "The learned potential PET-MAD-S 1.6 cooled 6 melts of about 100 atoms (starting temperature 3500 to 4200 K) at 78 to 91 K/ps, with its pressure corrected to DFT's, to 45% of their starting temperature, and then to 300 K in a few ps. VASP, in r²SCAN+rVV10 without spin, then relaxed each glass's atoms and volume at 0 K. Springs kept the hot anions from pairing. So fast a quench leaves more disorder than a real glass has, and the composition may really crystallise or unmix.", "cell": "Number 3 of 6. One cell's values scatter about the glass's.", "atoms_in_the_cell": {"O": 68, "Si": 10, "Ta": 4, "Ti": 19}, "structure": {"method": "A learned potential's quench, last relaxed in r²SCAN+rVV10 by our DFT code.", "cubic_cell_side_angstrom": 10.905, "positions_angstrom": {"O": [[2.02, 7.68, 10.05], [3.61, 10.04, 10.78], [2.16, 4.44, 10.55], [10.53, 0.34, 8.56], [4.7, 5.19, 5.77], [1.24, 7.94, 4.29], [10.55, 8.68, 9.47], [7.2, 7.96, 9.64], [7.39, 8.95, 6.25], [4.22, 1.49, 6.26], [2.85, 3.58, 6.84], [9.71, 5.71, 3.04], [10.21, 2.47, 10.24], [4.44, 3.24, 9.16], [7.22, 2.52, 9.18], [9.02, 10.16, 2.43], [2.18, 10.65, 5.83], [1.99, 2.03, 9.32], [0.97, 10.77, 10.89], [10.23, 4.01, 6.02], [9.86, 0.2, 5.88], [7.03, 8.82, 1.34], [8.42, 3.39, 1.11], [7.12, 0.98, 1.91], [6.27, 5.27, 2.18], [6.32, 0.16, 10.36], [2.97, 3.56, 4.42], [0.82, 1.76, 6.79], [8.48, 6.81, 1.09], [6.76, 5.28, 10.45], [8.85, 6.7, 7.73], [1.44, 5.96, 2.07], [9.03, 2.38, 4.04], [0.8, 1.93, 4.26], [10.89, 4.04, 1.35], [1.96, 2.32, 1.82], [0.71, 4.03, 8.32], [3.11, 1.1, 3.85], [5.61, 2.69, 0.51], [4.54, 8.07, 9.19], [8.54, 9.75, 8.2], [3.43, 5.73, 8.37], [7.35, 5.55, 5.18], [6.48, 0.62, 7.3], [8.42, 7.87, 3.97], [2.11, 5.8, 5.65], [10.51, 8.27, 1.67], [1.08, 10.75, 2.66], [0.23, 8.91, 6.65], [3.82, 4.66, 1.7], [3.74, 9.15, 4.3], [10.75, 6.28, 10.55], [4.92, 7.0, 0.81], [9.13, 10.42, 10.75], [10.03, 1.4, 1.72], [4.32, 0.73, 8.8], [7.49, 0.24, 4.61], [8.62, 2.07, 6.92], [6.64, 4.0, 7.12], [6.06, 6.7, 7.26], [0.62, 6.62, 8.04], [2.89, 8.09, 6.6], [9.01, 4.22, 8.34], [2.75, 8.39, 1.68], [10.31, 6.41, 5.76], [4.59, 9.86, 6.75], [1.98, 10.2, 8.35], [4.15, 6.59, 3.37]], "Si": [[4.87, 0.45, 7.3], [1.72, 1.27, 3.05], [4.78, 5.91, 2.07], [9.71, 10.03, 9.29], [7.85, 3.2, 7.86], [9.91, 2.81, 0.89], [0.53, 7.33, 9.52], [3.33, 9.48, 5.8], [3.18, 4.63, 5.61], [6.22, 5.33, 6.3]], "Ta": [[10.17, 2.23, 5.52], [7.95, 10.71, 6.37], [2.83, 3.98, 8.77], [2.0, 4.2, 1.44]], "Ti": [[5.66, 1.87, 9.82], [6.88, 7.01, 0.18], [7.66, 7.91, 7.84], [0.65, 10.56, 6.95], [2.68, 1.93, 5.43], [2.51, 0.15, 9.73], [8.66, 8.29, 2.26], [2.82, 7.88, 3.34], [6.78, 4.05, 0.85], [1.04, 7.32, 5.95], [10.8, 10.42, 1.34], [7.39, 10.52, 0.69], [10.62, 6.33, 1.48], [8.4, 0.89, 3.12], [10.24, 5.25, 7.48], [4.22, 7.22, 7.76], [8.94, 6.23, 4.53], [3.5, 8.27, 10.9], [0.28, 2.28, 8.75]]}}, "density": {"method": "The volume that VASP's r²SCAN+rVV10 gave after the learned potential's quench.", "known_error": "It was 4% from the measured density (root mean square) in 45 oxide glasses and dense films.", "g_per_cm3": 3.84}, "thermal_conductivity": {"method": "Calculated by the harmonic theory of Allen and Feldman, in r²SCAN+rVV10 without spin, by our plane-wave PAW DFT code. That relaxed the cell's atoms again at its volume, to 0.003 eV/Å, and found its force constants by perturbation theory, at 500 eV and Γ. They were interpolated to 4×4×4 wavevectors, with the long-ranged forces of the Born charges. A mode's diffusivity sums its couplings to the others by the heat flux, and we gave that sum's delta function a Gaussian's standard deviation of 1.2 meV, which is four spacings of the lower half of the modes. The modes have Bose–Einstein statistics, and the structure is frozen at every temperature. Anharmonicity, the long free paths of sound waves, any electrons' heat and a film's interfaces are left out.", "known_error": "It usually reads low, and it failed its check on films. For about 55 bulk oxide glasses at room temperature, it gave a median 0.8 of the measured value, and 0.65 to 1.1 for eight in ten. About a quarter of those were measured as diffusivities, which we multiplied by our own heat capacities. For 19 oxide and nitride films the median was 0.8 too, but that range was 0.5 to 1.6, and it predicted the changes between one laboratory's films no better than assuming none. In–Zn and In–Ga–Zn oxides read 0.45 to 0.75, and no oxide of Hf or Zr could be checked. Other temperatures are nearly unchecked, and the cold values can be much lower still, as Si₃N₄'s was at 100 K.", "at_300_k_w_per_m_k": 0.859, "along_x_y_and_z_at_300_k_w_per_m_k": [0.846, 0.893, 0.836], "by_temperature_w_per_m_k": {"100 K": 0.406, "150 K": 0.573, "200 K": 0.696, "250 K": 0.788, "300 K": 0.859, "400 K": 0.955, "500 K": 1.01, "600 K": 1.05}}, "dielectric_response": {"method": "Perturbation theory in r²SCAN+rVV10 by our DFT code, on a shifted 2×2×2 mesh, with the ions' part from the harmonic modes at Γ. One soft mode can dominate that part in a cell.", "known_error": "These weren't themselves checked against measurements. In 356 oxide cells both constants were a median 2% above those of a method in VASP, whose static constant erred by about 25% against measured oxides. That one was 1.6 to 1.8 times too high for five of nine films with much La or Zr, and only 0.4 to 0.6 of the four highest measured constants, those of Nb₂O₅, SrTa₂O₆, LaLuO₃ and a bismuth borate.", "electronic_dielectric_constant": 3.94, "static_dielectric_constant": 14.1, "mean_born_charges_e": {"O": -2.24, "Si": 3.85, "Ta": 5.93, "Ti": 4.76}}, "run_times": ["r²SCAN+rVV10 relaxation, perturbation theory with a field and Allen–Feldman sums in our DFT code (101 atoms): 400 s on 16 vCPUs (AMD EPYC)."]}